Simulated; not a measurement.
{"formula": "LaAgGe2S6", "space_group": "C2/c", "property": "effective masses", "method": {"name": "r²SCAN without spin–orbit coupling or phonons, as the bare bands' conductivity masses, averaged over each edge's carriers at 300 K", "program": "The DFT code and BoltzTraP2 26.3.1", "known_error": "In our tests against HSE06 with spin–orbit coupling, r²SCAN's mean masses were 8% off for the electrons of 12 semiconductors and 13% off for the holes of nine, which were mostly too light."}, "notes": ["A carrier's mass is the harmonic mean over directions.", "The distance to the next band is the least at one k-point, among the states within 0.1 eV of the edge.", "Coordinates of k are in the reciprocal axes of the conventional cell.", "The remaining notes are on the crystal's structure and ground state.", "r²SCAN puts Cu's and Ag's filled d levels too high, so such a compound's gap is typically 0.6 to 1.1 eV too narrow, and can close."], "structure": {"cell": {"a": 13.208, "b": 11.428, "c": 6.865, "beta": 111.1}, "sites": [["Ag", "4e", 0, 0.2691, 0.25], ["La", "4e", 0, 0.852, 0.25], ["Ge", "8f", 0.2026, 0.4318, 0.728], ["S", "8f", 0.1192, 0.0606, 0.1607], ["S", "8f", 0.1311, 0.428, 0.9838], ["S", "8f", 0.1453, 0.2601, 0.588]], "relaxed_in": "r²SCAN", "starting_structure": "a calculated one from the Alexandria database"}, "values": {"electron_mass_mₑ": 0.87, "electron_masses_by_direction_mₑ": {"at 24° from [101]": 0.52, "along b": 0.78, "at 13° from [10−1]": 4.5}, "electron_density_of_states_mass_mₑ": 1.6, "effective_density_of_conduction_states_at_300_K_per_cm3": 5.1e+19, "conduction_bottom_at": "Γ", "distance_to_the_next_conduction_band_eV": 0.24, "hole_mass_mₑ": 1.8, "hole_masses_by_direction_mₑ": {"at 14° from [10−1]": 0.9, "along b": 2.7, "at 23° from [101]": 5.3}, "hole_density_of_states_mass_mₑ": 2.8, "effective_density_of_valence_states_at_300_K_per_cm3": 1.1e+20, "valence_top_at": "zone-boundary point k = (1, 0, 0)", "distance_to_the_next_valence_band_eV": 0.18}, "ground_state": {"method": "r²SCAN", "program": "dft", "energy_above_hull_meV_per_atom": 86, "magnetic_order": "none"}, "run_times": {"this_property": ["r²SCAN single point with band energies, 5 runs (20 atoms, 24 k-points): from 12 s (bands at 39 k-points) to 43 s (bands at 320 k-points) on 16 vCPUs (AMD EPYC), summing to 2.5 min.", "r²SCAN single point with band energies (20 atoms, 24 k-points, bands at 1 k-point): 11 s on 4 vCPUs (AMD EPYC).", "BoltzTraP2, band interpolation and Boltzmann transport (20 atoms, 7 bands, 538 irreducible k-points): 4 s on 4 vCPUs (AMD EPYC).", "Together these used 41 vCPU-minutes."]}}